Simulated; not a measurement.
{"formula": "Sr2HgI4", "space_group": "R-3m", "property": "band gap", "method": {"name": "HSE06, without phonons or spin–orbit coupling, but for the values that name the coupling", "program": "dft"}, "notes": ["The change that spin–orbit coupling makes to the gap is from HSE06 made self-consistent with it.", "Coordinates of k are in the reciprocal axes of the conventional cell."], "structure": {"cell": {"a": 4.718, "c": 49.062}, "sites": [["Sr", "6c", 0, 0, 0.4286], ["Hg", "3a", 0, 0, 0], ["I", "6c", 0, 0, 0.1324], ["I", "6c", 0, 0, 0.2752]], "relaxed_in": "r²SCAN+rVV10", "starting_structure": "a calculated one from the Alexandria database"}, "values": {"band_gap_eV": 4.06, "gap_type": "indirect", "valence_top_at": "zone-boundary point k = (0, 0, 1.5)", "conduction_bottom_at": "zone-boundary point k = (0, 0.5, 1)", "least_direct_gap_eV": 4.1, "least_direct_gap_at": "zone-boundary point k = (0, 0.5, 1)", "band_gap_with_spin_orbit_eV": 3.96, "least_direct_gap_with_spin_orbit_eV": 4.09}, "ground_state": {"method": "r²SCAN+rVV10", "program": "dft", "energy_above_hull_meV_per_atom": 76, "band_gap_eV": 3.61, "band_gap_with_spin_orbit_eV": 3.5, "magnetic_order": "none"}, "notes_on_the_results": {"on_the_method": {"known_error": "In our tests on ten ionic halides to which it gave 4 to 6 eV, HSE06 was 1.1 to 2.6 eV narrower than the measured band gap."}}, "run_times": {"this_property": ["HSE06 single point with band energies, 2 runs (7 atoms, 16 k-points): 6 s (bands at 1 k-point) and 11 s (bands at 4 k-points) on 16 vCPUs (AMD EPYC).", "HSE06+SOC single point with band energies (7 atoms, 16 k-points, bands at 1 k-point): 66 s on 16 vCPUs (Intel Xeon).", "Together these used 22 vCPU-minutes."]}}